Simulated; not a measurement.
{"formula": "Fe2Co3Ni4", "space_group": "C2/m", "property": "orbital make-up of the electronic states", "method": {"name": "r²SCAN, with Löwdin's projections of the states", "program": "our DFT code", "known_error": "In our tests on 61 crystals, our DFT code and VASP agreed within 0.05 eV on a centre and 1 point on a share nine times in ten, but another choice of orbitals often changes a share by 10 to 60% of itself, and typically moves a centre by 0.1 eV, or by 0.3 for an early metal's d and 0.7 for a metal's p."}, "notes": ["Our DFT code projects the states on free atoms' orbitals, made orthogonal by Löwdin's method, and our own script averages over energy, so counts and shares are approximate.", "A shell's centre is the mean energy of the middle 80% of its filled states, over all its element's atoms, and its marks are the means around their 10% and 90% points. Its count includes its share of the bonds, so a formally empty shell has one too.", "Energies are from the Fermi level, and states are counted down to −12 eV. A shell may have gaps between its marks, so its centre is a mean and needn't be a level. Weight in a distant band can pull a mark far out, and the centre too.", "Densities of states are of both spins, and are converged to about 5%, except beside narrow peaks and in dips. Those at the Fermi level are averaged over about 0.1 eV, so beside a steep edge they take in its tail.", "The rest of the states lies in shells that aren't named, such as most elements' outer s, or in no orbital, as between the atoms. Most metals' empty p shells aren't projected on, so their neighbours' counts and shares take in part of that weight.", "The remaining notes are on the crystal's structure and ground state.", "r²SCAN puts the magnetic metals Cr, Fe and Co too low in energy beside many of their compounds, so one that has been made can seem unstable, most of all where that element is among its competing phases.", "r²SCAN can give a metal moments that are too large, or that the real one lacks, and can choose the wrong order."], "structure": {"cell": {"a": 10.877, "b": 3.337, "c": 5.7, "beta": 108.19}, "sites": [["Fe", "4i", 0.4439, 0, 0.6712], ["Co", "2a", 0, 0, 0], ["Co", "4i", 0.1168, 0, 0.6731], ["Ni", "4i", 0.2222, 0, 0.3323], ["Ni", "4i", 0.3327, 0, 0.999]], "relaxed_in": "r²SCAN", "starting_structure": "a calculated one from the Alexandria database"}, "values": {"filled_shells": {"Fe 3d": {"electrons_per_atom": 6.7, "centre_eV": -3.28, "lower_mark_eV": -5.3, "upper_mark_eV": -1.2}, "Co 3d": {"electrons_per_atom": 7.8, "centre_eV": -2.74, "lower_mark_eV": -4.8, "upper_mark_eV": -0.8}, "Ni 3d": {"electrons_per_atom": 8.8, "centre_eV": -2.34, "lower_mark_eV": -4.3, "upper_mark_eV": -0.9}}, "states_at_the_fermi_level_per_eV_per_atom": 0.6, "mean_states_per_eV_per_atom_in_ranges_from_the_fermi_level": {"−1.5 to 0 eV": 1.4, "−0.3 to 0 eV": 0.84, "0 to 0.3 eV": 0.59, "0 to 1.5 eV": 0.87}, "shares_at_the_fermi_level_percent": {"Ni 3d": 39, "Co 3d": 36, "Fe 3d": 11, "the rest": 15}, "states_at_the_fermi_level_per_eV_per_atom_of_its_element": {"Fe 3d": 0.3, "Co 3d": 0.64, "Ni 3d": 0.53}}, "ground_state": {"method": "r²SCAN", "program": "our DFT code", "energy_above_hull_meV_per_atom": 68, "magnetic_order": "ferromagnetic"}, "notes_on_the_results": {"notes": ["Within 1.5 eV of the Fermi level the density of states, per eV and atom and averaged over about 0.1 eV, is highest (2.98) at −1.35 eV. Within 1.5 eV of the Fermi level it is lowest (0.52) at +0.10 eV."]}, "run_times": {"this_property": ["Our DFT code, r²SCAN single point with density of states (9 atoms, 847 k-points, 5,292-point k-mesh for the density of states, spin-polarised): 1.8 min on 16 vCPUs (AMD EPYC)."]}}